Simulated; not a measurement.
{"material": "amorphous Zr₅₃Cu₂₀Ni₁₆Ta₁₁", "nominal_atomic_percent": {"Cu": 20.0, "Ni": 16.0, "Ta": 11.0, "Zr": 53.0}, "how_its_cells_were_made": "The learned potential PET-MAD-S 1.6 cooled 6 melts of about 100 atoms (starting temperature 1900 to 2200 K) at 15 to 17 K/ps, with its pressure corrected to DFT's, to 45% of their starting temperature, and then to 300 K in a few ps. VASP, in r²SCAN at one k-point, without spin, then relaxed each glass's atoms and volume at 0 K. So fast a quench leaves more disorder than a real glass has, and the composition may really crystallise or unmix.", "cell": "Number 3 of 6. One cell's values scatter about the glass's.", "atoms_in_the_cell": {"Cu": 19, "Ni": 16, "Ta": 11, "Zr": 52}, "structure": {"method": "A learned potential's quench, relaxed in r²SCAN by VASP.", "cubic_cell_side_angstrom": 12.126, "positions_angstrom": {"Cu": [[2.56, 9.51, 8.57], [1.83, 2.69, 2.85], [5.02, 10.57, 10.79], [2.83, 4.14, 6.76], [7.78, 0.59, 2.45], [8.0, 6.3, 5.9], [3.64, 1.36, 2.05], [10.0, 0.92, 3.34], [0.31, 9.94, 9.34], [3.8, 8.52, 10.43], [6.63, 10.56, 2.39], [3.7, 11.52, 9.04], [10.27, 9.64, 8.2], [2.14, 8.36, 3.43], [2.93, 8.97, 6.03], [3.65, 4.66, 9.14], [8.66, 2.9, 2.9], [11.7, 11.61, 11.11], [3.13, 8.49, 0.99]], "Ni": [[10.82, 3.41, 12.04], [5.4, 9.48, 8.61], [7.0, 5.02, 2.56], [11.38, 7.43, 8.71], [10.7, 3.58, 7.92], [6.63, 2.46, 7.63], [5.16, 1.96, 5.81], [6.71, 10.17, 4.84], [2.73, 10.99, 4.68], [1.52, 0.43, 9.74], [5.99, 5.29, 0.1], [7.7, 5.11, 10.28], [5.87, 6.1, 4.59], [11.48, 11.94, 8.45], [1.21, 6.31, 6.57], [4.49, 10.93, 1.11]], "Ta": [[2.85, 1.29, 5.13], [10.09, 8.5, 2.36], [11.47, 11.1, 1.55], [9.72, 8.49, 5.35], [0.79, 4.59, 11.7], [2.33, 2.8, 10.34], [10.57, 11.47, 6.1], [7.46, 9.45, 10.24], [9.1, 10.7, 3.82], [0.52, 8.64, 1.32], [11.05, 6.3, 0.91]], "Zr": [[5.94, 6.86, 9.79], [0.93, 4.05, 5.02], [5.63, 3.37, 10.41], [8.19, 7.15, 0.04], [8.36, 2.36, 10.3], [1.57, 11.46, 7.03], [3.45, 3.63, 0.79], [11.98, 6.87, 3.99], [9.77, 1.18, 0.66], [6.2, 2.79, 1.52], [8.21, 4.41, 7.86], [10.7, 5.86, 6.65], [0.26, 0.87, 4.11], [5.31, 0.36, 3.61], [4.85, 6.29, 2.2], [2.05, 10.49, 11.38], [9.31, 5.69, 3.46], [3.48, 6.06, 11.42], [8.6, 4.32, 0.57], [3.97, 0.85, 11.5], [2.26, 11.19, 2.24], [6.8, 0.17, 12.04], [3.69, 1.85, 8.01], [6.37, 0.21, 8.96], [1.86, 5.88, 2.06], [4.18, 3.67, 3.98], [5.75, 8.77, 0.47], [8.64, 10.26, 0.71], [7.92, 10.34, 7.12], [7.34, 8.04, 3.4], [3.33, 6.43, 5.07], [1.04, 1.41, 0.49], [0.28, 8.69, 6.84], [10.6, 8.79, 11.11], [7.08, 3.8, 4.88], [4.79, 11.09, 6.46], [7.71, 0.77, 5.31], [4.55, 9.23, 3.62], [8.66, 7.46, 8.48], [0.45, 1.94, 7.14], [5.89, 7.96, 6.47], [11.5, 3.68, 2.37], [5.38, 4.9, 7.2], [1.03, 7.42, 10.54], [0.06, 9.94, 4.17], [11.46, 2.07, 10.02], [9.26, 11.64, 9.97], [9.17, 1.36, 7.68], [10.16, 2.92, 5.23], [0.9, 4.8, 8.64], [3.27, 7.08, 8.11], [10.31, 5.43, 10.19]]}}, "density": {"method": "The volume that VASP's r²SCAN gave after the learned potential's quench.", "known_error": "Against 31 measured amorphous metals it was 3% high on average, and its root-mean-square error in a change was 9%.", "g_per_cm3": 8.27}, "resistivity": {"method": "Calculated by the Kubo–Greenwood formula, in r²SCAN without spin, by our plane-wave PAW DFT code, at 500 eV on a shifted 3×3×3 mesh. The formula's delta function is broadened to a half-width of 0.1 eV at 1/e of its height. The conductivity is averaged over the axes. The structure is VASP's relaxed one, with no thermal motion, so the temperature enters only by the Fermi function. Spin–orbit coupling, localisation beyond the cell, and a real sample's impurities, voids and surfaces are left out.", "known_error": "It narrowly missed our bar on 93 measured amorphous metals with under 40% of Mn, Fe and Co. It was about 10% low on average, and the root-mean-square error of the logarithm was 26% (32% among films), against 53% for one constant. By a split made afterwards, the 71 that are based on transition metals give 21% against 28%, with 83% of clearly different pairs in the right order, where our bar is 85%. All ten that measure over 300 µΩ cm came out at 0.4 to 0.7 of that. Only one of the 93 held nitrogen, and none was a boride or phosphide of an early transition metal.", "at_300_k_microohm_cm": 152.0, "at_other_broadenings_microohm_cm": {"0.05 eV": 156.0, "0.2 eV": 149.0, "0.4 eV": 147.0}, "notes_on_the_results": {"cautions": ["Among the checked alloys that were calculated at 100 to 200 µΩ cm, one constant did as well as this method (22%), so a small difference from another such alloy may not be real."]}}, "density_of_states": {"method": "Our sums over the same levels, in r²SCAN without spin, by our plane-wave PAW DFT code, each broadened by exp(−x²/s²) with s = 0.15 eV, and counting both spins.", "known_error": "It wasn't checked against measurements. A measured Sommerfeld coefficient is larger than the bare one, by the electrons' coupling to vibrations and spins.", "at_the_fermi_level_per_ev_and_atom": 0.94}, "run_times": ["r²SCAN ground state and Kubo–Greenwood sums in our DFT code (98 atoms): 378 s on 16 vCPUs (AMD EPYC)."]}